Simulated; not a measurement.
{"formula": "MgCo6Ge6", "space_group": "P6/mmm", "property": "electron–phonon coupling and superconductivity", "method": {"name": "An attempt at harmonic phonons and their coupling to the electrons by linear response in r²SCAN, without spin–orbit coupling", "program": "dft", "known_error": "In our tests, several metals that have been made had an imaginary phonon in PBEsol, and of the 48 that didn't, three had one in r²SCAN."}, "notes": ["The remaining notes are on the crystal's structure and ground state.", "r²SCAN puts the magnetic metals Cr, Fe and Co too low in energy beside many of their compounds, so one that has been made can seem unstable, most of all where that element is among its competing phases."], "structure": {"cell": {"a": 5.017, "c": 7.622}, "sites": [["Mg", "1a", 0, 0, 0], ["Co", "6i", 0.5, 0, 0.2502], ["Ge", "2c", "1/3", "2/3", 0], ["Ge", "2d", "1/3", "2/3", 0.5], ["Ge", "2e", 0, 0, 0.3373]], "relaxed_in": "r²SCAN", "starting_structure": "a measured one from the Crystallography Open Database"}, "values": {"electron_phonon_coupling_lambda": null, "superconducting_temperature_K": null}, "ground_state": {"method": "r²SCAN", "program": "dft", "energy_above_hull_meV_per_atom": 50, "magnetic_order": "none"}, "notes_on_the_results": {"notes": ["No value is given. In r²SCAN it has an imaginary harmonic phonon, of 13.2i meV at q = (0, 0, 0.5) in the reciprocal axes of the cell that is given. The crystal may distort, or be held by its atoms' own motion, or the functional may be wrong. In that phonon, Co has 100% of the atoms' mean square displacement. That displacement is 100% in the plane of a and b. Of the mean square motion between Co and its nearest neighbours (Ge and Co), 10% is along the bonds and the rest across them."]}, "run_times": {"this_property": ["r²SCAN single point, 2 runs (13 atoms): 13 s (75 k-points) and 16 s (700 k-points) on 4 vCPUs.", "r²SCAN relaxation (13 atoms, 320 k-points, 2 steps): 4 s on 16 vCPUs (Intel Xeon).", "r²SCAN DFPT electron–phonon coupling with its ground state, Boltzmann resistivity and Eliashberg equations, stopped early after an imaginary phonon (13 atoms, 144 k-points, 18-point q-mesh): 2.8 min on 60 vCPUs (Intel Xeon).", "Together these used 2.8 vCPU-hours."]}}